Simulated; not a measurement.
{"formula": "Y3PtAl3Ge2", "space_group": "P-62m", "property": "surface energy and work function", "of": {"face": "(1 1 -2 0)", "terminations": ["Al, with 2 Y at 0.16 Å beneath it as cut", "2 Al, with PtGe2 at 0.80 Å beneath it as cut"]}, "method": {"name": "r²SCAN on a slab", "program": "dft", "known_error": "In our r²SCAN tests, work functions were 0.2 eV too low on average and up to 0.7 (37 faces of 16 crystals), and five elements' mean surface energies within 21% of measurement; compounds' are untested."}, "notes": ["The surface stress is rough: in our test on one face of a metal, it went from 0.8 to 1.9 N/m with the mesh and the thickness.", "The slab's two sides differ, so its energy and stress are their means, and any pair of numbers is in the order of the terminations.", "The slab is bare and stoichiometric. A learned potential (PET-OMat) chose its cut and starting positions, from which r²SCAN relaxed it, with its middle held. A reconstruction may have been missed, and no other thickness was tried.", "The values leave out spin–orbit coupling."], "values": {"mean_surface_energy_J_per_m2": 1.17, "work_function_eV": [2.8, 3.97], "mean_tensile_surface_stress_averaged_over_directions_N_per_m": 1.0, "outer_atoms_move_out_from_slab_middle_A": [{"Al": 0.06}, {"Al": -0.27}]}, "structure": {"cell": {"a": 6.973, "c": 4.227}, "sites": [["Y", "3f", 0.4147, 0, 0], ["Pt", "1a", 0, 0, 0], ["Al", "3g", 0.7693, 0, 0.5], ["Ge", "2d", "1/3", "2/3", 0.5]], "relaxed_in": "r²SCAN", "starting_structure": "a calculated one from the Open Quantum Materials Database", "slab": {"atoms": 27, "thickness_A": 10.5, "surface_cell": {"a": 4.23, "b": 12.08, "gamma": 90.0}}}, "ground_state": {"method": "r²SCAN", "program": "dft", "energy_above_hull_meV_per_atom": 0, "magnetic_order": "none"}, "notes_on_the_results": {"notes": ["The cut breaks 19.6 Y–Al (3.25 to 3.28 Å), 7.8 Al–Ge (2.75 Å), 7.8 Y–Ge (2.98 Å), 7.8 Y–Y (3.64 Å) and 2.0 Y–Pt (2.89 Å) bonds per nm², for the two new faces together."]}, "run_times": {"this_property": ["The learned potential PET-OMat, first guess at the structure, which DFT may not use (9 atoms): 7 s on 4 vCPUs (AMD EPYC).", "The learned potential PET-OMat, screening and relaxations of candidate slabs, 3 runs (at most 112 atoms): from 18 s (1 face) to 2.8 min (11 faces) on 16 vCPUs, summing to 3.8 min.", "r²SCAN relaxation in a fixed cell, 3 runs (27 atoms, cell with vacuum): from 25 s (36 k-points, 4 steps) to 42 s (54 k-points, 6 steps) on 16 vCPUs, summing to 93 s.", "r²SCAN single point, 3 runs (27 atoms, cell with vacuum): from 20 s (64 k-points) to 41 s (104 k-points) on 16 vCPUs (AMD EPYC), summing to 88 s.", "r²SCAN single point, 3 runs (9 atoms): from 15 s (1,024 k-points) to 48 s (1,235 k-points) on 4 vCPUs (AMD EPYC), summing to 1.8 min.", "Together these used 1.9 vCPU-hours.", "These runs were for 3 cuts of its faces together."]}}